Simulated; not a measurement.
{"title": "Electromigration barriers: the Si vacancy on NiSi(011)", "crystal": {"formula": "NiSi", "structure": "MnP type", "space group": "Pnma (62)", "r²SCAN conventional cell's edges in Å, and its angles": [5.111, 3.344, 5.57, 90.0, 90.0, 90.0]}, "face": "An ideal cut, bare and relaxed, with no search for a reconstruction or segregation. It has Si outermost. Of this plane's 4 ideal cuts it's the lowest in r²SCAN, at the exact composition. Of the 5 densest lattice planes that were compared, this has the lowest r²SCAN surface energy, as the mean of a cut's two sides. Those cuts are all between whole layers. A face with only part of its top layer wasn't among them, and can be lower.", "method": "Plane-wave PAW DFT, in a periodic slab of 208 atoms, 8.5 Å thick, with its lowest layers held, about 15 Å of vacuum and a dipole correction, at the perfect crystal's lattice at 0 K, with no spin–orbit coupling or zero-point energy. The learned potential PET-MAD proposed the starting structures, and gives none of the values. Structures and vibrations are r²SCAN's, without spin, with 0.25 eV of Gaussian smearing and k-points about 0.19 Å⁻¹ apart. Energies are single points on an interpolated mesh that is twice as fine, extrapolated from 0.15 eV of smearing to none, each with a search for lower electronic and magnetic states at 0.31 Å⁻¹. PBEsol and RPBE take those structures, scaled to their own volumes of the crystal. The smooth cutoff's middle is 480 eV in r²SCAN and 360 eV in the others. In our usual cell, of 104 sites, the defect came too near its own image, so the whole search was repeated in this wider one. The runs below include every cell's, and our tests of size began from the usual cells. The chemical potentials come from a bulk cell of 96 sites. The vibrations of the saddle of hop 4, the saddle of hop 5 and the saddle of hop 8 were run separately, in 210 minutes on an H100, and aren't among its listed runs.", "lab_check": "This method missed its lab check. The main method differed from 11 measured barriers of a metal's own adatom, on faces of Al, Cu, Ir, Rh and W, by 22% on average (9 too high), and gave no value for 1 more. Our limit for passing is 20%. Vacancies, formation energies and compounds' faces are unchecked.", "our_tests": "In r²SCAN, on pure metals, larger slabs moved 47 defects' easiest barriers on average by 5% of their mean size (0.29 eV at most, and 8 by over 10%), their formation energies by 10% (0.22 eV, and 22), and 39 activation energies by 4% (0.28 eV, and 7). Denser k-points moved barriers and activation energies by under 1% on average, and δD's prefactor by up to twofold. Compounds' faces weren't tested so. A search can miss a lower form or route. ", "about": "As this defect travels it carries 1 Si atom the other way. A migration barrier is the highest saddle of the lowest route found on which the defect advances without end, over the lowest form that has the same atoms, which needn't lie on that route. How much it carries depends on its number too, so the activation energy adds its formation energy, with atoms taken from or given to the bulk. That is an effective energy at 300 °C, with the chemical potentials that the bulk's single defects set at the exact composition. δD is its number per area in equilibrium, with its vibrations' entropy, times its diffusion coefficient and an atom's volume, on a terrace with no steps or thermal expansion. Neither δD nor the activation energy is given where it forms for under 0.15 eV in this slab, since a face with so cheap a defect wouldn't stay as it was cut. Rates are from classical harmonic transition-state theory, with the forms in equilibrium with each other, and are poor for barriers under about 0.15 eV. All methods use r²SCAN's vibrations of all the free atoms, in which any mode under 0.6 THz counts as that, but for a saddle's unstable one. Diffusion is that of a walk on the listed hops. A hop with no prefactor of its own takes that of r²SCAN's limiting one, and a form with no vibrations of its own takes the entropy of r²SCAN's lowest. The walk's count of parallel paths can be threefold off. The temperatures stand for a working chip, an accelerated test and the hottest step in making its wiring, at zero pressure. The current's force isn't calculated here. Lengths are in Å, volumes in Å³, charges in e and moments in μB. Bader charges are rough, and are left out where the program found their basins unstable.", "search": {"about": "The potential tried hops of near atoms of either element into an empty site, and of two in a chain where one alone fell back. The defect had to stay within about 5 Å across, with at most three further misplaced atoms or empty sites, and no deeper than 1.6 Å. It sought no saddle over 7 eV. r²SCAN screened the likely hops by single points, and refined the lowest routes by climbing-image elastic bands.", "on the potential": {"forms": 50, "elastic bands": 273}, "in r²SCAN": {"single points": 35, "relaxations": 6, "elastic bands": 9}}, "effective formation energy of its lowest form, eV": {"r²SCAN": 0.59, "PBEsol": 0.66, "RPBE": 0.48, "spread": "0.18 eV, or 31% of their mean size"}, "supercell": [[10.2218, -12.9937, 0.0], [10.2218, 12.9937, 0.0], [0.0, 0.0, 24.0]], "top layers of the clean face, in r²SCAN": {"Si": {"mean Bader charge": 0.39}, "Ni": {"mean Bader charge": -0.49}}, "forms, with energies over each method's lowest": [{"form": 1, "energy, eV": {"r²SCAN": 0.0, "PBEsol": 0.0, "RPBE": 0.0}, "in r²SCAN": {"parts": [{"part": "Si vacancy", "site's depth under the top": 0.0, "neighbours": {"Si": "1 at 2.30", "Ni": "1 at 2.31, 1 at 2.39, 2 at 2.44"}, "neighbours in the perfect cell": {"Ni": "2 at 2.26, 1 at 2.31, 1 at 2.32", "Si": "1 at 2.48"}, "neighbours' mean Bader charges": {"Si": 0.45, "Ni": -0.52}}], "structure": {"elements, in order": "Si48Ni32Si63Ni64", "positions": [[11.8635, -8.3797, 6.5], [11.1356, -11.6281, 6.5], [4.1971, 3.0218, 7.4558], [13.6911, -6.7234, 7.4558], [11.8635, -6.6585, 9.3671], [11.1356, -9.9069, 9.3671], [6.7526, -1.8828, 6.5], [6.0247, -5.1312, 6.5], [9.3081, -3.475, 7.4558], [8.5802, -0.2266, 7.4558], [6.7526, -0.1616, 9.3671], [6.0247, -3.41, 9.3671], [6.7526, 4.614, 6.5], [6.0247, 1.3656, 6.5], [9.3081, 3.0218, 7.4558], [8.5802, 6.2703, 7.4558], [6.7526, 6.3352, 9.3671], [6.0247, 3.0868, 9.3671], [16.9744, -1.8828, 6.5], [16.2465, -5.1312, 6.5], [9.3081, 9.5187, 7.4558], [18.802, -0.2266, 7.4558], [16.9744, -0.1616, 9.3671], [16.2465, -3.41, 9.3671], [11.8635, -1.8828, 6.5], [11.1356, -5.1312, 6.5], [14.419, -3.475, 7.4558], [13.6911, -0.2266, 7.4558], [11.8635, -0.1616, 9.3671], [11.1356, -3.41, 9.3671], [11.8635, 4.614, 6.5], [11.1356, 1.3656, 6.5], [14.419, 3.0218, 7.4558], [13.6911, 6.2703, 7.4558], [11.8635, 6.3352, 9.3671], [11.1356, 3.0868, 9.3671], [1.6417, -1.8828, 6.5], [11.1356, 7.8624, 6.5], [4.1971, -3.475, 7.4558], [3.4692, -0.2266, 7.4558], [1.6417, -0.1616, 9.3671], [11.1356, 9.5836, 9.3671], [6.7526, -8.3797, 6.5], [16.2465, 1.3656, 6.5], [9.3081, -9.9718, 7.4558], [8.5802, -6.7234, 7.4558], [6.7526, -6.6585, 9.3671], [16.2465, 3.0868, 9.3671], [10.2611, -8.0234, 8.2363], [2.5162, 1.7218, 8.2363], [10.1826, -11.8553, 8.5866], [12.8165, -8.6069, 8.5866], [5.1501, -1.5266, 8.2363], [7.6271, -4.775, 8.2363], [5.0717, -5.3584, 8.5866], [7.7056, -2.11, 8.5866], [5.1501, 4.9703, 8.2363], [7.6271, 1.7218, 8.2363], [5.0717, 1.1384, 8.5866], [7.7056, 4.3868, 8.5866], [15.372, -1.5266, 8.2363], [7.6271, 8.2187, 8.2363], [15.2935, -5.3584, 8.5866], [17.9274, -2.11, 8.5866], [10.2611, -1.5266, 8.2363], [12.7381, -4.775, 8.2363], [10.1826, -5.3584, 8.5866], [12.8165, -2.11, 8.5866], [10.2611, 4.9703, 8.2363], [12.7381, 1.7218, 8.2363], [10.1826, 1.1384, 8.5866], [12.8165, 4.3868, 8.5866], [10.2611, 11.4671, 8.2363], [12.7381, 8.2187, 8.2363], [10.1826, 7.6352, 8.5866], [2.5947, -2.11, 8.5866], [15.372, 4.9703, 8.2363], [17.849, 1.7218, 8.2363], [15.2935, 1.1384, 8.5866], [7.7056, -8.6069, 8.5866], [4.1955, 4.6632, 10.3328], [3.4842, 1.4262, 10.3316], [1.6656, 1.4953, 12.1949], [11.1888, -8.2859, 12.2094], [4.1971, -0.3567, 13.2447], [3.3639, 2.9335, 13.4035], [0.9091, -0.246, 14.8483], [9.298, -1.8368, 10.3352], [8.5885, -5.0898, 10.3369], [6.7245, -5.0475, 12.2175], [6.061, -1.8006, 12.2152], [9.2824, -6.809, 13.2763], [8.6067, -3.5706, 13.2698], [6.7948, -3.5684, 14.9654], [5.9921, -6.8201, 14.9656], [9.3047, 4.6631, 10.331], [8.5871, 1.4127, 10.3334], [6.7145, 1.4679, 12.1993], [6.0527, 4.708, 12.1897], [9.2891, -0.3132, 13.2547], [8.5999, 2.9333, 13.2475], [6.7592, 2.9264, 14.9262], [5.979, -0.2977, 14.9454], [9.3092, 11.1728, 10.3439], [8.5883, 7.9131, 10.3347], [6.7213, 7.9531, 12.2201], [16.2673, -1.7931, 12.2181], [9.2808, 6.184, 13.2565], [8.598, 9.4366, 13.2644], [17.0111, -3.5554, 14.9735], [5.9743, 6.1598, 14.9528], [14.4114, -1.8357, 10.3329], [13.6983, -5.0734, 10.3299], [11.8398, -5.0333, 12.2234], [11.1635, -1.7916, 12.2155], [14.4212, -6.7684, 13.2386], [13.7156, -3.5408, 13.2632], [11.9012, -3.5405, 14.9597], [11.1657, -6.8855, 14.8875], [14.408, 4.6604, 10.3318], [13.695, 1.4108, 10.3315], [11.8339, 1.4541, 12.2132], [11.1607, 4.7028, 12.211], [14.3987, -0.304, 13.2606], [13.7054, 2.9363, 13.2562], [11.8946, 2.939, 14.9629], [11.0925, -0.3052, 14.968], [4.187, -1.8405, 10.3345], [13.699, 7.9069, 10.3325], [11.8352, 7.9484, 12.2132], [11.1754, 11.19, 12.2292], [14.3987, 6.181, 13.259], [3.4918, -3.5775, 13.2662], [11.8973, 9.4123, 14.96], [11.0916, 6.1782, 14.9646], [9.3053, -8.3287, 10.336], [18.8185, 1.4154, 10.3433], [16.9403, 1.4554, 12.2108], [16.2632, 4.7015, 12.2045], [19.4697, -0.3459, 13.2665], [8.5888, -10.0748, 13.2471], [17.0156, 2.9438, 14.9495], [16.1962, -0.3042, 14.9835], [10.2634, -12.8868, 11.1815], [12.75, -9.6317, 11.1297], [10.1837, -10.2045, 11.45], [12.831, -6.9571, 11.4281], [10.2841, -11.4395, 13.7847], [12.756, -8.0506, 13.8562], [10.1987, -8.7445, 14.102], [2.6201, 0.9243, 14.0883], [5.1435, -6.4027, 11.1282], [7.6338, -3.1584, 11.1338], [5.0659, -3.7305, 11.4412], [7.7126, -0.4745, 11.4425], [5.1803, -4.8835, 13.9663], [7.6017, -1.6302, 13.968], [5.1209, -2.271, 14.2008], [7.6622, -5.5098, 14.1998], [5.1462, 0.0891, 11.1231], [7.6374, 3.3492, 11.1207], [5.0503, 2.786, 11.454], [7.7166, 6.0235, 11.4348], [5.1638, 1.6243, 13.9205], [7.591, 4.8636, 13.9385], [5.0998, 4.2282, 14.1423], [7.6651, 0.9882, 14.1727], [15.373, -6.3907, 11.1128], [17.8553, -3.152, 11.1335], [15.2872, -3.7237, 11.4405], [17.9277, -0.4845, 11.434], [15.405, -4.8602, 13.9815], [17.7985, -1.6321, 13.9727], [15.3282, -2.2461, 14.2056], [7.6598, 7.4863, 14.2014], [10.2598, -6.3984, 11.1439], [12.7409, -3.1464, 11.1311], [10.1753, -3.7282, 11.4467], [12.8229, -0.4757, 11.4397], [10.2978, -4.8856, 13.9867], [12.7059, -1.6083, 13.9612], [10.2179, -2.2512, 14.1951], [12.7942, -5.4633, 14.1972], [10.2567, 0.093, 11.1271], [12.7394, 3.3429, 11.1286], [10.1784, 2.7691, 11.4358], [12.8214, 6.0176, 11.4393], [10.2864, 1.6244, 13.9569], [12.7035, 4.8686, 13.9563], [10.2147, 4.2376, 14.189], [12.7727, 0.9961, 14.195], [10.2566, 6.5929, 11.131], [2.5209, -3.1603, 11.1317], [10.1766, 9.2683, 11.4423], [2.6035, -0.4793, 11.4376], [10.2835, 8.1143, 13.9579], [2.4946, -1.6627, 13.9831], [10.2229, 10.7331, 14.2148], [12.7723, 7.4709, 14.1928], [15.3642, 0.094, 11.1294], [7.6247, -9.6479, 11.1231], [15.2769, 2.7674, 11.4352], [7.7111, -6.9767, 11.4402], [15.3933, 1.6265, 13.9625], [7.5801, -8.1275, 13.9324], [15.323, 4.2386, 14.1912], [17.8685, 0.9876, 14.1963]]}}}, {"form": 2, "energy, eV": {"r²SCAN": 0.86, "PBEsol": 0.77, "RPBE": 0.84}, "in r²SCAN": {"parts": [{"part": "Si vacancy", "site's depth under the top": 0.0}, {"part": "Si vacancy", "site's depth under the top": 0.0}, {"part": "Si on Ni's site", "site's depth under the top": 1.0}, {"part": "Ni adatom", "height over the top": -1.4, "straight beneath": "no atom", "neighbours": {"Si": "1 at 2.15, 1 at 2.20, 1 at 2.24, 1 at 2.38", "Ni": "1 at 2.33, 1 at 2.50, 2 at 2.59"}}], "the parts' distances from each other, from an antisite's lattice site": [3.35, 2.32, 3.39, 2.31, 1.46, 1.73], "other atoms far off any site, with that distance": [["Ni", 1.45], ["Si", 0.82]]}}, {"form": 3, "energy, eV": {"r²SCAN": 1.16, "PBEsol": 1.08, "RPBE": 1.08}, "in r²SCAN": {"parts": [{"part": "Si vacancy", "site's depth under the top": 0.0}, {"part": "Si vacancy", "site's depth under the top": 0.0}, {"part": "Si on Ni's site", "site's depth under the top": 1.0}, {"part": "Ni adatom", "height over the top": -1.41, "straight beneath": "Si, 4.2 down", "neighbours": {"Si": "1 at 2.20, 1 at 2.22, 1 at 2.24, 1 at 2.28, 1 at 2.54", "Ni": "1 at 2.31, 1 at 2.44, 2 at 2.51, 1 at 2.73"}}], "the parts' distances from each other, from an antisite's lattice site": [3.35, 2.32, 3.52, 2.31, 1.51, 1.71], "other atoms far off any site, with that distance": [["Si", 0.74]]}}, {"form": 4, "energy, eV": {"r²SCAN": 1.16, "PBEsol": 1.09, "RPBE": 1.07}, "in r²SCAN": {"parts": [{"part": "Si vacancy", "site's depth under the top": 0.0}, {"part": "Si on Ni's site", "site's depth under the top": 1.0}, {"part": "Ni on Si's site", "site's depth under the top": 0.0}], "the parts' distances from each other, from an antisite's lattice site": [2.32, 3.35, 2.31], "other atoms far off any site, with that distance": [["Ni", 1.35], ["Si", 1.03], ["Ni", 0.96], ["Si", 0.71], ["Si", 0.64]]}}, {"form": 5, "energy, eV": {"r²SCAN": 1.21, "PBEsol": 1.09, "RPBE": 1.11}, "in r²SCAN": {"parts": [{"part": "Si vacancy", "site's depth under the top": 0.0}, {"part": "Si vacancy", "site's depth under the top": 0.0}, {"part": "Si on Ni's site", "site's depth under the top": 1.0}, {"part": "Ni adatom", "height over the top": -1.42, "straight beneath": "no atom", "neighbours": {"Si": "1 at 2.12, 1 at 2.22, 1 at 2.24, 1 at 2.27", "Ni": "1 at 2.32, 1 at 2.35, 1 at 2.53, 1 at 2.57, 1 at 2.70"}}], "the parts' distances from each other, from an antisite's lattice site": [3.35, 2.32, 1.46, 2.31, 3.35, 1.94], "other atoms far off any site, with that distance": [["Si", 0.67]]}}, {"form": 6, "energy, eV": {"r²SCAN": 1.24, "PBEsol": 1.14, "RPBE": 1.09}, "in r²SCAN": {"parts": [{"part": "Ni vacancy", "site's depth under the top": 1.0}, {"part": "Ni on Si's site", "site's depth under the top": 0.0}], "the parts' distances from each other, from an antisite's lattice site": [2.32], "other atoms far off any site, with that distance": [["Si", 1.11]]}}], "hops, with energies likewise": [{"hop": 1, "from form": 2, "to form": 4, "moves": ["Si goes 1.02 Å, from Si's site to off the sites", "Ni goes 1.03 Å"], "saddle, eV": {"r²SCAN": 1.23, "PBEsol": 1.13, "RPBE": 1.15}}, {"hop": 2, "from form": 2, "to form": 5, "moves": ["Ni goes 2.11 Å, from off the sites to Ni's site"], "saddle, eV": {"r²SCAN": 1.23, "PBEsol": 1.13, "RPBE": 1.12}}, {"hop": 3, "from form": 2, "to form": 3, "moves": ["Ni goes 1.47 Å, from off the sites to Ni's site"], "saddle, eV": {"r²SCAN": 1.26, "PBEsol": 1.16, "RPBE": 1.17}}, {"hop": 4, "from form": 3, "to form": 1, "moves": ["Si goes 1.8 Å, from Ni's site to Si's site", "Ni goes 1.74 Å, from off the sites to Ni's site"], "saddle, eV": {"r²SCAN": 1.42, "PBEsol": 1.28, "RPBE": 1.3}, "r²SCAN Vineyard prefactor from form 1, THz": 55.0}, {"hop": 5, "from form": 6, "to form": 4, "moves": ["Ni goes 1.5 Å, from Ni's site to off the sites", "Ni goes 1.29 Å, from Si's site to off the sites", "Si goes 1.3 Å, from Si's site to off the sites", "Si goes 1.13 Å, from off the sites to Ni's site"], "saddle, eV": {"r²SCAN": 1.46, "PBEsol": 1.3, "RPBE": 1.31}, "r²SCAN Vineyard prefactor from form 1, THz": 66.0}, {"hop": 6, "from form": 1, "to form": 1, "moves": ["Si goes 3.18 Å, from Si's site to Si's site"], "saddle, eV": {"r²SCAN": 1.5, "PBEsol": 1.58, "RPBE": 1.39}, "r²SCAN Vineyard prefactor from form 1, THz": 14.0}, {"hop": 7, "from form": 1, "to form": 6, "moves": ["Ni goes 2.09 Å, from Ni's site to Si's site", "Si goes 1.14 Å, from Si's site to off the sites"], "saddle, eV": {"r²SCAN": 1.48, "PBEsol": 1.32, "RPBE": 1.3}, "r²SCAN Vineyard prefactor from form 1, THz": 540.0}, {"hop": 8, "from form": 5, "to form": 1, "moves": ["Ni goes 2.0 Å, from off the sites to Ni's site", "Si goes 1.53 Å, from Ni's site to Si's site"], "saddle, eV": {"r²SCAN": 1.5, "PBEsol": 1.36, "RPBE": 1.34}, "r²SCAN Vineyard prefactor from form 1, THz": 210.0}], "directions": {"along [100]": "The search found no route that advances without end.", "across [100]": {"the hops in one period of r²SCAN's route, each in some orientation and sense": [7, 5, 1, 3, 4, 7, 5, 1, 3, 4], "limiting hop": {"r²SCAN": 7, "PBEsol": 7, "RPBE": 5}, "migration barrier, eV": {"r²SCAN": 1.48, "PBEsol": 1.32, "RPBE": 1.31, "spread": "0.18 eV, or 13% of their mean size"}, "activation energy, with its formation, eV": {"r²SCAN": 2.07, "PBEsol": 1.97, "RPBE": 1.78, "spread": "0.29 eV, or 15% of their mean size"}, "rates": {"r²SCAN unstable mode, i THz": 2.7, "r²SCAN Vineyard prefactor from form 1, in the fixed cell, THz": 540.0, "prefactor in a method with another limiting hop or lowest form, from r²SCAN's vibrations of those, as used, THz": {"RPBE": 66.0}, "log10 of the passages over one such saddle each way, per second, over the number of defects in the lowest form": {"100 °C": {"r²SCAN": -5.3, "PBEsol": -3.0, "RPBE": -3.8, "spread": 2.3}, "300 °C": {"r²SCAN": 1.7, "PBEsol": 3.2, "RPBE": 2.3, "spread": 1.5}, "400 °C": {"r²SCAN": 3.6, "PBEsol": 4.9, "RPBE": 4.0, "spread": 1.3}}}, "log10 of the defect's own diffusion coefficient at 300 °C, in cm²/s": {"r²SCAN": -14.0, "PBEsol": -12.7, "RPBE": -12.8}, "log10 of δD, in cm³/s": {"100 °C": {"r²SCAN": -38.0, "PBEsol": -36.9, "RPBE": -34.5, "spread": 3.5}, "300 °C": {"r²SCAN": -28.3, "PBEsol": -27.6, "RPBE": -26.1, "spread": 2.2}, "400 °C": {"r²SCAN": -25.7, "PBEsol": -25.1, "RPBE": -23.8, "spread": 1.9}}, "limiting saddle, in r²SCAN": {"moving atoms": [{"element": "Ni", "off the straight line": 0.05, "neighbours": {"Si": "1 at 2.16, 1 at 2.27, 1 at 2.64", "Ni": "1 at 2.32, 1 at 2.73"}, "Bader charge": -0.29}, {"element": "Si", "off the straight line": 0.04, "neighbours": {"Ni": "1 at 2.21, 1 at 2.25, 1 at 2.27, 1 at 2.72", "Si": "1 at 2.67, 1 at 2.77"}, "Bader charge": 0.42}], "structure": {"elements, in order": "Si48Ni32Si63Ni64", "positions": [[11.8635, -8.3797, 6.5], [11.1356, -11.6281, 6.5], [4.1971, 3.0218, 7.4558], [13.6911, -6.7234, 7.4558], [11.8635, -6.6585, 9.3671], [11.1356, -9.9069, 9.3671], [6.7526, -1.8828, 6.5], [6.0247, -5.1312, 6.5], [9.3081, -3.475, 7.4558], [8.5802, -0.2266, 7.4558], [6.7526, -0.1616, 9.3671], [6.0247, -3.41, 9.3671], [6.7526, 4.614, 6.5], [6.0247, 1.3656, 6.5], [9.3081, 3.0218, 7.4558], [8.5802, 6.2703, 7.4558], [6.7526, 6.3352, 9.3671], [6.0247, 3.0868, 9.3671], [16.9744, -1.8828, 6.5], [16.2465, -5.1312, 6.5], [9.3081, 9.5187, 7.4558], [18.802, -0.2266, 7.4558], [16.9744, -0.1616, 9.3671], [16.2465, -3.41, 9.3671], [11.8635, -1.8828, 6.5], [11.1356, -5.1312, 6.5], [14.419, -3.475, 7.4558], [13.6911, -0.2266, 7.4558], [11.8635, -0.1616, 9.3671], [11.1356, -3.41, 9.3671], [11.8635, 4.614, 6.5], [11.1356, 1.3656, 6.5], [14.419, 3.0218, 7.4558], [13.6911, 6.2703, 7.4558], [11.8635, 6.3352, 9.3671], [11.1356, 3.0868, 9.3671], [1.6417, -1.8828, 6.5], [11.1356, 7.8624, 6.5], [4.1971, -3.475, 7.4558], [3.4692, -0.2266, 7.4558], [1.6417, -0.1616, 9.3671], [11.1356, 9.5836, 9.3671], [6.7526, -8.3797, 6.5], [16.2465, 1.3656, 6.5], [9.3081, -9.9718, 7.4558], [8.5802, -6.7234, 7.4558], [6.7526, -6.6585, 9.3671], [16.2465, 3.0868, 9.3671], [10.2611, -8.0234, 8.2363], [2.5162, 1.7218, 8.2363], [10.1826, -11.8553, 8.5866], [12.8165, -8.6069, 8.5866], [5.1501, -1.5266, 8.2363], [7.6271, -4.775, 8.2363], [5.0717, -5.3584, 8.5866], [7.7056, -2.11, 8.5866], [5.1501, 4.9703, 8.2363], [7.6271, 1.7218, 8.2363], [5.0717, 1.1384, 8.5866], [7.7056, 4.3868, 8.5866], [15.372, -1.5266, 8.2363], [7.6271, 8.2187, 8.2363], [15.2935, -5.3584, 8.5866], [17.9274, -2.11, 8.5866], [10.2611, -1.5266, 8.2363], [12.7381, -4.775, 8.2363], [10.1826, -5.3584, 8.5866], [12.8165, -2.11, 8.5866], [10.2611, 4.9703, 8.2363], [12.7381, 1.7218, 8.2363], [10.1826, 1.1384, 8.5866], [12.8165, 4.3868, 8.5866], [10.2611, 11.4671, 8.2363], [12.7381, 8.2187, 8.2363], [10.1826, 7.6352, 8.5866], [2.5947, -2.11, 8.5866], [15.372, 4.9703, 8.2363], [17.849, 1.7218, 8.2363], [15.2935, 1.1384, 8.5866], [7.7056, -8.6069, 8.5866], [4.2022, 4.6869, 10.3374], [3.4827, 1.3919, 10.322], [1.6378, 1.4788, 12.215], [11.2691, -8.3762, 12.3083], [4.1842, -0.3157, 13.2673], [3.5335, 2.9299, 13.1612], [0.937, -0.1778, 14.8815], [9.3047, -1.843, 10.3355], [8.6088, -5.1014, 10.3472], [6.7315, -5.0499, 12.2147], [6.0604, -1.7965, 12.2164], [9.3385, -6.7967, 13.3319], [8.635, -3.5753, 13.2764], [6.8043, -3.5646, 14.9471], [5.9949, -6.8041, 14.9538], [9.2949, 4.6709, 10.3357], [8.5941, 1.4144, 10.3296], [6.75, 1.4554, 12.1982], [6.0294, 4.6887, 12.2366], [9.3005, -0.2991, 13.2443], [8.5994, 2.9502, 13.2565], [6.7986, 2.9146, 14.9803], [6.0044, -0.2949, 14.9407], [9.3076, 11.1713, 10.3408], [8.5817, 7.9118, 10.3382], [6.7326, 7.9744, 12.1999], [16.2705, -1.7828, 12.2125], [9.28, 6.192, 13.2662], [8.6051, 9.4571, 13.278], [16.9589, -3.58, 14.9171], [5.9244, 6.1664, 14.8679], [14.4077, -1.8355, 10.3303], [13.6988, -5.0905, 10.3396], [11.8507, -5.0458, 12.2437], [11.1713, -1.7947, 12.22], [14.1637, -6.967, 13.3938], [13.6944, -3.5167, 13.2486], [11.8852, -3.5032, 14.9612], [11.5577, -7.1648, 14.7775], [14.4078, 4.6686, 10.3333], [13.6931, 1.4192, 10.3303], [11.8338, 1.4604, 12.2134], [11.1593, 4.7106, 12.2165], [14.3966, -0.2845, 13.2538], [13.7052, 2.9524, 13.2554], [11.8985, 2.9574, 14.9657], [11.0921, -0.2777, 14.9773], [4.1901, -1.8393, 10.3383], [13.6964, 7.9119, 10.3334], [11.8324, 7.9569, 12.2174], [11.1654, 11.1973, 12.233], [14.3957, 6.1996, 13.2533], [3.4895, -3.5476, 13.2679], [11.8942, 9.4478, 14.9619], [11.0963, 6.1987, 14.9686], [9.3238, -8.3294, 10.3511], [18.8151, 1.41, 10.3359], [16.9294, 1.4579, 12.2087], [16.2752, 4.7117, 12.1997], [19.5007, -0.2803, 13.2929], [8.5556, -10.0751, 13.2144], [17.0174, 2.9695, 14.9563], [16.1935, -0.3007, 14.9736], [10.2619, -12.89, 11.1637], [12.7595, -9.6577, 11.0753], [10.1797, -10.2202, 11.4401], [12.8186, -6.9855, 11.4293], [10.3119, -11.3312, 13.8796], [12.3031, -9.297, 14.5599], [10.0901, -8.7486, 14.1333], [2.6313, 1.0571, 14.1391], [5.1442, -6.3939, 11.1252], [7.6421, -3.1632, 11.1399], [5.0686, -3.7274, 11.4435], [7.721, -0.4831, 11.4331], [5.1806, -4.8679, 13.957], [7.6174, -1.6286, 13.9521], [5.1242, -2.2546, 14.2019], [7.6726, -5.5098, 14.192], [5.1541, 0.0891, 11.1335], [7.6351, 3.3481, 11.1256], [5.0831, 2.7617, 11.4143], [7.6928, 6.021, 11.4519], [5.2155, 1.6223, 13.9066], [7.5848, 4.8675, 13.9659], [5.0812, 4.1864, 14.2117], [7.6928, 0.9955, 14.1857], [15.3462, -6.3973, 11.222], [17.8555, -3.1416, 11.1344], [15.2768, -3.7195, 11.44], [17.9363, -0.4723, 11.4427], [15.3557, -4.9231, 13.8798], [17.8064, -1.6115, 13.963], [15.3169, -2.2398, 14.1878], [7.6398, 7.4804, 14.1822], [10.2801, -6.4194, 11.1794], [12.7365, -3.1545, 11.1185], [10.1883, -3.7322, 11.4444], [12.8222, -0.4694, 11.437], [10.3215, -4.8741, 13.9848], [12.7042, -1.578, 13.969], [10.2161, -2.2189, 14.2065], [12.7968, -5.4092, 14.2507], [10.2614, 0.0929, 11.1229], [12.7367, 3.3512, 11.1278], [10.1766, 2.7781, 11.4397], [12.8173, 6.0259, 11.4403], [10.2911, 1.6422, 13.9578], [12.7062, 4.8885, 13.9599], [10.217, 4.2551, 14.1994], [12.7752, 1.017, 14.1995], [10.2516, 6.5968, 11.135], [2.5184, -3.1551, 11.1328], [10.1738, 9.2713, 11.441], [2.603, -0.4827, 11.4414], [10.2834, 8.1345, 13.9656], [2.4919, -1.6136, 13.9857], [10.2275, 10.784, 14.2306], [12.7734, 7.5002, 14.199], [15.3622, 0.0969, 11.121], [7.6235, -9.6487, 11.1016], [15.2741, 2.7765, 11.4369], [7.7327, -6.9762, 11.4465], [15.3918, 1.6414, 13.9728], [7.5861, -8.1077, 13.936], [15.3252, 4.2548, 14.1813], [17.8601, 1.0064, 14.2]]}}}}, "in a cell of 104 sites, which isn't used": {"effective formation energy, eV": {"r²SCAN": 0.61, "PBEsol": 0.68, "RPBE": 0.49}, "migration barrier, eV": {"across [100]": {"r²SCAN": 1.47, "PBEsol": 1.31, "RPBE": 1.33}}}, "for reference, copper's vacancy on (111), calculated alike": {"migration barrier, eV": {"r²SCAN": 0.74, "PBEsol": 0.75, "RPBE": 0.63}, "activation energy, with its formation, eV": {"r²SCAN": 1.61, "PBEsol": 1.68, "RPBE": 1.35}}, "run_times": ["r²SCAN relaxation of the crystal, and its stresses in each functional, in the DFT code (8 atoms): 118 s on 16 vCPUs (AMD EPYC).", "r²SCAN relaxation of the clean face in the DFT code (26 atoms): 26 s on 16 vCPUs (AMD EPYC).", "r²SCAN relaxation (104 atoms): 48 s on 16 vCPUs (AMD EPYC).", "r²SCAN single point, with a search for lower electronic states, in the DFT code (104 atoms): 541 s on 16 vCPUs (AMD EPYC).", "PBEsol single point, with a search for lower electronic states, in the DFT code (104 atoms): 213 s on 16 vCPUs (AMD EPYC).", "RPBE single point, with a search for lower electronic states, in the DFT code (104 atoms): 314 s on 16 vCPUs (AMD EPYC).", "r²SCAN vibrations in the DFT code, 8 runs (103 to 208 atoms): 68 to 3,644 s each on one H200.", "search for forms and paths on a learned potential, 2 runs (103 to 207 atoms): 9,649 to 18,985 s each on 16 vCPUs (AMD EPYC).", "r²SCAN single points on proposed structures in the DFT code, 12 runs (103 to 207 atoms): 14 to 45 s each on one H200.", "r²SCAN relaxation, 12 runs (103 to 208 atoms): 9 to 24 s each on one H200.", "r²SCAN climbing-image elastic band in the DFT code, 14 runs (103 to 207 atoms): 23 to 86 s each on one H200.", "r²SCAN climbing-image elastic band in the DFT code (103 atoms): 32 s on one H100.", "r²SCAN single point, with a search for lower electronic states, in the DFT code, 26 runs (103 to 208 atoms): 28 to 55 s each on one H200.", "PBEsol single point, with a search for lower electronic states, in the DFT code, 26 runs (103 to 208 atoms): 15 to 35 s each on one H200.", "RPBE single point, with a search for lower electronic states, in the DFT code, 23 runs (103 to 208 atoms): 15 to 35 s each on one H200.", "RPBE single point, with a search for lower electronic states, in the DFT code, 3 runs (103 atoms): 22 to 24 s each on one H100."]}